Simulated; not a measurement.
{"formula": "FeCo4", "space_group": "I4/m", "property": "Bader charges", "method": {"name": "r²SCAN, with Bader's analysis of the density", "program": "our DFT code", "known_error": "In our tests on over 100 crystals, our DFT code's and VASP's mean charges of an element differed by 0.01 e in the median, and by about 0.3 e at most, in perchlorates, where our DFT code's match a calculation with all the electrons."}, "notes": ["A Bader charge is not an oxidation state: in a salt it's usually smaller, and in an alloy it also counts how the atoms share the space.", "Our own script averages the atoms' charges, and gives any maximum of the density on a bond between two like atoms of a non-metal or metalloid to those atoms.", "Electrons between the atoms, as in an electride, count as an atom's unless the density has a maximum there.", "The remaining notes are on the crystal's structure and ground state.", "r²SCAN puts the magnetic metals Cr, Fe and Co too low in energy beside many of their compounds, so one that has been made can seem unstable, most of all where that element is among its competing phases.", "r²SCAN can give a metal moments that are too large, or that the real one lacks, and can choose the wrong order."], "values": {"mean_charges_e": {"Fe": 0.26, "Co": -0.07}, "mean_basin_volumes_Å3": {"Fe": 10.6, "Co": 11.3}}, "structure": {"cell": {"a": 6.297, "c": 2.809}, "sites": [["Fe", "2a", 0, 0, 0], ["Co", "8h", 0.2009, 0.3992, 0]], "relaxed_in": "r²SCAN", "starting_structure": "a calculated one from the Alexandria database"}, "ground_state": {"method": "r²SCAN", "program": "our DFT code", "energy_above_hull_meV_per_atom": 7, "magnetic_order": "ferromagnetic"}, "run_times": {"this_property": ["Our DFT code, r²SCAN single point with Bader charges (5 atoms, 1,536 k-points, spin-polarised): 82 s on 4 vCPUs (AMD EPYC)."]}}